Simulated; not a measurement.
{"formula": "CdSnF6", "space_group": "R-3", "property": "Seebeck coefficient against doping and temperature", "of": {"carriers": "holes"}, "method": {"name": "Boltzmann equation at a constant relaxation time, on r²SCAN's bands with spin–orbit coupling", "program": "The DFT code and BoltzTraP2 26.3.1", "known_error": "In our only tests with gaps over 1 eV in r²SCAN, on three oxides and TiCoSb, whose gaps reach 2.2 eV, it fell short of all 14 measured coefficients, typically by a third."}, "notes": ["BoltzTraP2 interpolated the bands from 166 k-points that symmetry leaves distinct, and misses further points near the edges by about 1 meV.", "Each mass is that of one parabolic band with as many holes and the same conductivity or Seebeck coefficient.", "The values without an axis are for grains of all orientations side by side.", "While one sign of carrier conducts, the coefficient depends on how the relaxation time changes with energy, and not on its length. The second set of values has scattering in proportion to the density of states, which in doped crystals missed measurements by more, nearly always falling short, and sometimes had the wrong sign.", "Doping only moves the Fermi level in the static crystal's bands, which is crude at 10²¹ per cm³. Phonon drag and polarons are left out, and whether the crystal can be so doped or so heated isn't calculated.", "The remaining notes are on the crystal's structure and ground state.", "The gap of a halide in r²SCAN is typically 25 to 35% too narrow, by our tests."], "caution": "Some of these results are doubtful; see the notes after them.", "values": {"net_doping_per_cm3": [1e+18, 1e+19, 1e+20, 1e+21], "seebeck_coefficient_microvolt_per_K": {"300 K": [832, 634, 436, 239], "600 K": [880, 681, 483, 284], "900 K": [897, 699, 500, 301]}, "seebeck_coefficient_with_scattering_by_density_of_states_microvolt_per_K": {"300 K": [798, 600, 402, 211], "600 K": [877, 679, 481, 284], "900 K": [908, 709, 511, 312]}, "seebeck_coefficient_by_axis_microvolt_per_K": {"a": {"300 K": [835, 637, 439, 242], "600 K": [882, 684, 485, 286], "900 K": [899, 701, 502, 303]}, "c": {"300 K": [828, 630, 432, 235], "600 K": [877, 678, 480, 281], "900 K": [894, 696, 497, 298]}}, "conductivity_over_relaxation_time_1e18_per_ohm_m_s": {"300 K": [0.0063, 0.063, 0.63, 6.0], "600 K": [0.0046, 0.046, 0.46, 4.5], "900 K": [0.0036, 0.036, 0.36, 3.5]}, "conductivity_over_relaxation_time_by_axis_1e18_per_ohm_m_s": {"a": {"300 K": [0.0055, 0.055, 0.55, 5.3], "600 K": [0.0041, 0.041, 0.41, 4.0], "900 K": [0.0032, 0.032, 0.32, 3.2]}, "c": {"300 K": [0.0079, 0.079, 0.79, 7.5], "600 K": [0.0056, 0.056, 0.56, 5.4], "900 K": [0.0043, 0.043, 0.43, 4.2]}}, "fermi_level_below_the_valence_band_top_eV": {"300 K": [-0.19, -0.13, -0.07, -0.01], "600 K": [-0.44, -0.32, -0.2, -0.08], "900 K": [-0.7, -0.52, -0.34, -0.16]}, "conductivity_mass_in_electron_masses": {"300 K": [4.5, 4.5, 4.5, 4.7], "600 K": [6.1, 6.1, 6.1, 6.3], "900 K": [7.8, 7.8, 7.8, 8.0]}, "seebeck_mass_in_electron_masses": {"300 K": [14, 14, 14, 13], "600 K": [10, 10, 9.9, 9.6], "900 K": [7.6, 7.6, 7.6, 7.4]}, "highest_power_factor_over_relaxation_time_1e10_W_per_m_K2_s": {"300 K": 35, "600 K": 36, "900 K": 32}, "doping_at_that_power_factor_per_cm3": {"300 K": 1e+21, "600 K": 1e+21, "900 K": 1e+21}, "seebeck_coefficient_at_that_power_factor_microvolt_per_K": {"300 K": 239, "600 K": 284, "900 K": 301}, "gap_of_these_bands_eV": 4.88}, "structure": {"cell": {"a": 5.287, "c": 14.849}, "sites": [["Cd", "3a", 0, 0, 0], ["Sn", "3b", 0, 0, 0.5], ["F", "18f", 0.0158, 0.3109, 0.5775]], "relaxed_in": "r²SCAN", "starting_structure": "a calculated one from the Materials Project"}, "ground_state": {"method": "r²SCAN", "program": "dft", "energy_above_hull_meV_per_atom": 0, "magnetic_order": "none"}, "notes_on_the_results": {"notes": ["The bands have a gap of 4.88 eV, against a gap of 4.89 eV without spin–orbit coupling.", "Within 0.3 eV of their top, the valence bands have maxima at Γ (one valley, shared by 2 bands) and at the zone-boundary point k = (0, 0.5, 1) (3 valleys, 0.03 eV lower). Here k is in the reciprocal axes of the conventional cell. Valleys with a barrier of under 15 meV between them count as one.", "The highest power factor is sought among the dopings of 10¹⁷ to 10²¹ per cm³ that give the coefficient the carriers' own sign, and leave the Fermi level within 0.5 eV of the gap. At 300, 600 and 900 K it is still rising at one of those limits."]}, "run_times": {"this_property": ["r²SCAN+SOC single point with band energies, 3 runs (8 atoms, 98 k-points): from 7 s (bands at 19 k-points) to 13 s (bands at 119 k-points) on 16 vCPUs (AMD EPYC), summing to 29 s.", "BoltzTraP2, band interpolation and Boltzmann transport (8 atoms, 12 bands, 166 irreducible k-points): 9 s on 4 vCPUs (AMD EPYC).", "BoltzTraP2, band interpolation and search for valleys (8 atoms, 12 bands, 166 irreducible k-points): 3 s on 4 vCPUs (AMD EPYC).", "Together these used 8.5 vCPU-minutes."]}}